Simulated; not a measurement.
{"formula": "LuIr2", "space_group": "Fd-3m", "property": "plasma frequency and Fermi velocity", "method": {"name": "r²SCAN", "program": "The DFT code and BoltzTraP2 26.3.1", "known_error": "In our tests on 28 metals, its plasma frequencies missed the measured ones by 13% in the median and were mostly too high, most of all in the magnets Fe and FeSn, at 1.7 and 2.6 times the measured."}, "notes": ["BoltzTraP2 interpolated the bands from 172 irreducible k-points. The sums over the Fermi surface are at 300 K, without spin–orbit coupling. The plasma frequency is Drude's, unscreened. All electrons are taken to have one mean free path λ, which isn't calculated. Correlations that make electrons heavier are left out.", "The remaining notes are on the crystal's structure and ground state.", "A real form can lie above another if it is made at high pressure or temperature. DFT can also misrank two forms, as r²SCAN puts rutile above anatase, and hcp Co above bcc."], "caution": "The crystal's structure or ground state is in some doubt; see the notes after the results.", "values": {"plasma_frequency_eV": 2.71, "rms_fermi_velocity_1e5_m_per_s": 2.9, "resistivity_times_mean_free_path_1e-16_ohm_m2": 21.9}, "structure": {"origin_choice": 2, "cell": {"a": 7.463}, "sites": [["Lu", "8a", 0.125, 0.125, 0.125], ["Ir", "16d", 0.5, 0.5, 0.5]], "relaxed_in": "r²SCAN", "starting_structure": "a measured one from the Crystallography Open Database"}, "ground_state": {"method": "r²SCAN", "program": "dft", "energy_above_hull_meV_per_atom": 21, "magnetic_order": "none"}, "notes_on_the_results": {"notes": ["On their own k-mesh, these sums have 0.58 states per eV and atom at the Fermi level.", "The remaining notes are on the crystal's structure and ground state.", "The crystal lies 21 meV per atom above another structure of this formula, one from OQMD in space group P6_3/mmc.", "Spin–orbit coupling takes the ground state's density of states at the Fermi level from 0.55 to 0.68 per eV per atom."]}, "run_times": {"this_property": ["r²SCAN single point with band energies, 5 runs (6 atoms, 432 k-points): from 9 s (bands at 35 k-points) to 24 s (bands at 320 k-points) on 4 vCPUs (AMD EPYC), summing to 72 s.", "BoltzTraP2, band interpolation and Boltzmann transport, 3 runs (6 atoms, 6 bands): from 4 s (35 irreducible k-points) to 5 s (73 irreducible k-points) on 4 vCPUs (AMD EPYC), summing to 13 s.", "Together these used 5.7 vCPU-minutes."]}}